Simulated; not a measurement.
{"formula": "YN", "space_group": "P6_3/mmc", "property": "lattice thermal conductivity", "of": {"temperature_K": 600}, "method": {"name": "the phonons' Boltzmann equation with three-phonon, four-phonon and isotope scattering, and wave-like tunnelling between branches, on forces from r²SCAN", "program": "The DFT code, phono3py 4.13 and FourPhonon 1.3, with our own scripts for the force constants", "known_error": "In our test of r²SCAN near 300 K on 44 crystals that are bonded in three dimensions, it lay typically 13% above single crystals' measured values and 50% above polycrystals', and one in ten was off by a factor of 2."}, "notes": ["The conductivity is a mean over directions, for the perfect lattice as it is at 0 K, whether or not that survives to this temperature.", "The force constants were fitted to the forces in 84 randomly displaced supercells, with Born charges found by perturbation theory with r²SCAN.", "The strongest bonds set the cubic forces' share, which says little of a loosely held atom.", "The carriers' medians are weighted by the heat that each mode carries, and that of the free path needn't be the product of the other two. These medians follow whichever modes still carry the heat, so more scattering can raise them.", "The carriers' speed along a direction is only its part that way, and the figures that name no direction are of the mean.", "Branches are counted from the lowest at each wavevector.", "The phonons' mesh has 3,757 wavevectors, and a listed mode's share of the heat is that of all its equivalent wavevectors together. The modes nearest Γ also stand for the longer waves that the mesh misses, so their shares, and those of the lowest frequencies, depend on the mesh.", "Tunnelling between branches is in the conductivity, and is left out of the shares of the heat and of the medians.", "The grains' walls are taken to scatter every phonon. The values by axis within one grain include tunnelling.", "Wavevectors q are in the reciprocal axes of the conventional cell.", "The remaining notes are on the crystal's structure and ground state.", "The gap in r²SCAN is typically 20 to 30% too narrow, by our tests."], "structure": {"cell": {"a": 4.019, "c": 4.904}, "sites": [["Y", "2c", "1/3", "2/3", 0.25], ["N", "2d", "1/3", "2/3", 0.75]], "relaxed_in": "r²SCAN", "starting_structure": "a calculated one from the Materials Project"}, "values": {"conductivity_W_per_m_K": 20, "conductivity_by_axis_W_per_m_K": {"a": 15, "b": 15, "c": 31}, "isotopically_pure_conductivity_W_per_m_K": 20, "conductivity_in_100_nm_grains_W_per_m_K": 12, "conductivity_by_axis_within_one_100_nm_grain_W_per_m_K": {"a": 8.6, "b": 8.6, "c": 20}, "frequency_below_which_heat_is_carried_in_100_nm_grains_cm-1": {"50%": 113, "90%": 223}, "percent_of_heat_by_the_lowest_three_branches_in_100_nm_grains": 78, "lattice_thermal_diffusivity_mm2_per_s": 8.9, "isochoric_heat_capacity_MJ_per_m3_K": 2.29, "heat_carriers": {"median_free_path_nm": 57, "median_speed_km_per_s": 3.8, "median_lifetime_ps": 13, "percent_of_heat_capacity_that_carries_half_the_heat": 2.7}, "heat_carriers_along_the_best_direction": {"median_speed_km_per_s": 3.4, "median_lifetime_ps": 13, "percent_of_heat_capacity_that_carries_half_the_heat": 2.1}, "heat_carriers_along_the_worst_direction": {"median_speed_km_per_s": 2.7, "median_lifetime_ps": 14, "percent_of_heat_capacity_that_carries_half_the_heat": 1.0}, "frequency_below_which_heat_is_carried_cm-1": {"50%": 93, "90%": 194}, "percent_of_heat_by_frequency_cm-1": {"0 to 50": 20, "50 to 75": 18, "75 to 100": 20, "100 to 125": 14, "125 to 150": 9, "150 to 175": 6, "175 to 200": 5, "200 to 225": 3, "225 to 250": 1, "over 250": 5}, "percent_of_heat_by_branch": {"1": 38, "2": 23, "3": 25, "4": 6, "5": 4, "6": 1, "7 to 12": 4}, "modes_that_carry_the_most_heat": [{"branch": 3, "at": "q = (1/17, 0, 0)", "equivalent_wavevectors": 6, "frequency_cm-1": 34, "speed_km_per_s": 6.0, "lifetime_ps": 150, "percent_of_heat": 4.7}, {"branch": 2, "at": "q = (1/17, 0, 0)", "equivalent_wavevectors": 6, "frequency_cm-1": 26, "speed_km_per_s": 4.5, "lifetime_ps": 180, "percent_of_heat": 3.0}, {"branch": 1, "at": "q = (1/17, 0, 1/13)", "equivalent_wavevectors": 12, "frequency_cm-1": 27, "speed_km_per_s": 4.2, "lifetime_ps": 98, "percent_of_heat": 2.5}, {"branch": 3, "at": "q = (1/17, 0, 1/13)", "equivalent_wavevectors": 12, "frequency_cm-1": 55, "speed_km_per_s": 7.1, "lifetime_ps": 28, "percent_of_heat": 2.2}, {"branch": 3, "at": "q = (1/17, 1/17, 1/13)", "equivalent_wavevectors": 12, "frequency_cm-1": 74, "speed_km_per_s": 6.7, "lifetime_ps": 26, "percent_of_heat": 1.4}, {"branch": 3, "at": "q = (2/17, 0, 1/13)", "equivalent_wavevectors": 12, "frequency_cm-1": 82, "speed_km_per_s": 6.7, "lifetime_ps": 23, "percent_of_heat": 1.2}, {"branch": 3, "at": "q = (2/17, 1/17, 1/13)", "equivalent_wavevectors": 24, "frequency_cm-1": 100, "speed_km_per_s": 6.3, "lifetime_ps": 13, "percent_of_heat": 1.1}, {"branch": 1, "at": "q = (2/17, 1/17, 1/13)", "equivalent_wavevectors": 24, "frequency_cm-1": 42, "speed_km_per_s": 3.5, "lifetime_ps": 33, "percent_of_heat": 1.0}], "heat_capacity_weighted_anharmonic_linewidth_percent_of_frequency": 3.1, "cubic_forces_at_classical_thermal_displacements_percent_of_harmonic": 18, "four_phonon_percent_of_heat_carrying_phonons_scattering": 8, "tunnelling_percent_of_conductivity": 1}, "ground_state": {"method": "r²SCAN", "program": "dft", "energy_above_hull_meV_per_atom": 105, "magnetic_order": "none"}, "notes_on_the_results": {"notes": ["The conductivity would be 10% higher without four-phonon scattering, and 6% lower in the relaxation-time approximation.", "Our own correction for the longest sound waves, which phono3py's mesh samples poorly, gives 7% of the conductivity.", "By the fitted force constants, the lowest optical mode at Γ is 171 cm⁻¹, moving the atoms mostly along c, with 86% of its kinetic energy on N and 14% on Y; and the lowest mode of the waves that double the cell, at M, is 72 cm⁻¹, moving the atoms mostly perpendicular to c, with 85% of its kinetic energy on Y and 15% on N. A mode can be low because its atoms are heavy, so these shares needn't show which atom is held most loosely.", "A separate calculation of its harmonic spectrum, by frozen waves, found no imaginary mode at its own wavevectors.", "The remaining notes are on the crystal's structure and ground state.", "The crystal lies 105 meV per atom above another structure of this formula, a measured one (COD 1538753) in space group Fm-3m."]}, "run_times": {"this_property": ["Drawing of randomly displaced supercells: 1 s on 4 vCPUs (AMD EPYC).", "r²SCAN single point, 82 runs: from 7 s (16 atoms, 18 k-points) to 20 s (32 atoms, 12 k-points) on 4 vCPUs (AMD EPYC), summing to 18 min.", "r²SCAN single point, 6 runs (32 atoms): from 8 s (18 k-points) to 17 s (36 k-points) on 16 vCPUs (AMD EPYC), summing to 75 s.", "r²SCAN DFPT permittivity and Born charges with their ground state (4 atoms, 448 k-points, further k-points of its own for the field's response): 15 s on 4 vCPUs (AMD EPYC).", "phono3py and FourPhonon, phonon Boltzmann transport with three-phonon scattering and randomly sampled four-phonon processes, after a fit of force constants to given forces (4 atoms, 3,757 three-phonon q-points): 2.9 min on 16 vCPUs (AMD EPYC).", "Together these used 2.3 vCPU-hours."]}}